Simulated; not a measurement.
{"formula": "CuInSe2", "space_group": "I-42m", "property": "lattice thermal conductivity", "of": {"temperature_K": 300}, "method": {"name": "the phonons' Boltzmann equation with three-phonon, four-phonon and isotope scattering, and wave-like tunnelling between branches, on forces from r²SCAN+rVV10", "program": "The DFT code, phono3py 4.13 and FourPhonon 1.3, with our own scripts for the force constants", "known_error": "In our test of r²SCAN near 300 K on 7 crystals with such strongly damped phonons, it was typically a factor of 1.4 from the measured value, and mostly too low."}, "notes": ["The crystal is taken as perfectly ordered, and any mixing of its elements on one kind of site, as in a solid solution, would usually lower the conductivity, and greatly if their masses differ widely.", "The conductivity is a mean over directions, for the perfect lattice as it is at 0 K, whether or not that survives to this temperature.", "The force constants were fitted to the forces in 140 randomly displaced supercells, with Born charges found by perturbation theory with r²SCAN.", "The strongest bonds set the cubic forces' share, which says little of a loosely held atom.", "The carriers' medians are weighted by the heat that each mode carries, and that of the free path needn't be the product of the other two. These medians follow whichever modes still carry the heat, so more scattering can raise them.", "The carriers' speed along a direction is only its part that way, and the figures that name no direction are of the mean.", "Branches are counted from the lowest at each wavevector.", "The phonons' mesh has 1,210 wavevectors, and a listed mode's share of the heat is that of all its equivalent wavevectors together. The modes nearest Γ also stand for the longer waves that the mesh misses, so their shares, and those of the lowest frequencies, depend on the mesh. The four-phonon rates are sampled at random, so the lifetime and share of a mode that is scattered mostly that way can be far off.", "Tunnelling between branches is in the conductivity, and is left out of the shares of the heat and of the medians.", "Wavevectors q are in the reciprocal axes of the conventional cell.", "The remaining notes are on the crystal's structure and ground state.", "r²SCAN+rVV10 puts Cu's and Ag's filled d levels too high, so such a compound's gap is typically 0.6 to 1.1 eV too narrow, and can close."], "caution": "Some of these results are doubtful; see the notes after them.", "values": {"conductivity_W_per_m_K": 2.1, "conductivity_by_axis_W_per_m_K": {"a": 2.8, "b": 2.8, "c": 0.78}, "isotopically_pure_conductivity_W_per_m_K": 2.1, "conductivity_in_100_nm_grains_W_per_m_K": 1.6, "conductivity_by_axis_within_one_100_nm_grain_W_per_m_K": {"a": 2.2, "b": 2.2, "c": 0.51}, "frequency_below_which_heat_is_carried_in_100_nm_grains_cm-1": {"50%": 37, "90%": 65}, "percent_of_heat_by_the_lowest_three_branches_in_100_nm_grains": 62, "lattice_thermal_diffusivity_mm2_per_s": 1.4, "isochoric_heat_capacity_MJ_per_m3_K": 1.54, "heat_carriers": {"median_free_path_nm": 19, "median_speed_km_per_s": 1.5, "median_lifetime_ps": 13, "percent_of_heat_capacity_that_carries_half_the_heat": 2.1}, "heat_carriers_along_the_best_direction": {"median_speed_km_per_s": 1.2, "median_lifetime_ps": 12, "percent_of_heat_capacity_that_carries_half_the_heat": 1.8}, "heat_carriers_along_the_worst_direction": {"median_speed_km_per_s": 1.0, "median_lifetime_ps": 30, "percent_of_heat_capacity_that_carries_half_the_heat": 0.18}, "frequency_below_which_heat_is_carried_cm-1": {"50%": 31, "90%": 60}, "percent_of_heat_by_frequency_cm-1": {"0 to 20": 24, "20 to 30": 24, "30 to 40": 16, "40 to 50": 13, "50 to 60": 13, "60 to 70": 3, "70 to 80": 1, "80 to 90": 1, "over 90": 4}, "percent_of_heat_by_branch": {"1": 22, "2": 25, "3": 21, "4": 5, "5": 6, "6": 7, "7 to 24": 14}, "modes_that_carry_the_most_heat": [{"branch": 3, "at": "q = (1/11, 0, 0)", "equivalent_wavevectors": 4, "frequency_cm-1": 15, "speed_km_per_s": 2.7, "lifetime_ps": 58, "percent_of_heat": 2.6}, {"branch": 2, "at": "q = (1/11, 0, 1/5)", "equivalent_wavevectors": 8, "frequency_cm-1": 15, "speed_km_per_s": 2.3, "lifetime_ps": 35, "percent_of_heat": 1.9}, {"branch": 2, "at": "q = (1/11, 0, 0)", "equivalent_wavevectors": 4, "frequency_cm-1": 13, "speed_km_per_s": 2.5, "lifetime_ps": 52, "percent_of_heat": 1.9}, {"branch": 3, "at": "q = (1/11, 1/11, 1/5)", "equivalent_wavevectors": 8, "frequency_cm-1": 29, "speed_km_per_s": 3.1, "lifetime_ps": 22, "percent_of_heat": 1.8}, {"branch": 1, "at": "q = (1/11, 0, 1/5)", "equivalent_wavevectors": 8, "frequency_cm-1": 11, "speed_km_per_s": 1.4, "lifetime_ps": 91, "percent_of_heat": 1.8}, {"branch": 3, "at": "q = (1/11, 1/11, 0)", "equivalent_wavevectors": 4, "frequency_cm-1": 27, "speed_km_per_s": 3.3, "lifetime_ps": 32, "percent_of_heat": 1.8}, {"branch": 3, "at": "q = (1/11, 0, 1/5)", "equivalent_wavevectors": 8, "frequency_cm-1": 19, "speed_km_per_s": 2.3, "lifetime_ps": 31, "percent_of_heat": 1.7}, {"branch": 2, "at": "q = (2/11, 1/11, 0)", "equivalent_wavevectors": 8, "frequency_cm-1": 16, "speed_km_per_s": 2.6, "lifetime_ps": 30, "percent_of_heat": 1.7}], "heat_capacity_weighted_anharmonic_linewidth_percent_of_frequency": 4.1, "that_linewidth_without_four_phonon_scattering_percent": 1.2, "cubic_forces_at_classical_thermal_displacements_percent_of_harmonic": 22, "four_phonon_percent_of_heat_carrying_phonons_scattering": 22, "tunnelling_percent_of_conductivity": 5}, "measured": ["Measured on CuInSe2 (chalcopyrite, I-42d): thermal conductivity 0.086 W/(cm K).", "Measured on CuInSe2 (I-42d): thermal conductivity 8.6 W/(m K) (273 K).", "Measured on CuInSe2 (I-42d): thermal conductivity 4.6 W/(m K) (300 K).", "Measured on CuInSe2 (chalcopyrite, I-42d): thermal conductivity 3.7 W/(m K) (300 K).", "Measured on CuInSe2 (I-42d): thermal conductivity 3.7 W/(m K) (298 K)."], "structure": {"cell": {"a": 5.754, "c": 12.373}, "sites": [["Cu", "4e", 0, 0, 0.1001], ["In", "4d", 0, 0.5, 0.25], ["Se", "8i", 0.2231, 0.2231, 0.3831]], "relaxed_in": "r²SCAN+rVV10", "starting_structure": "a calculated one from the Open Quantum Materials Database"}, "ground_state": {"method": "r²SCAN+rVV10", "program": "dft", "energy_above_hull_meV_per_atom": 92, "magnetic_order": "none"}, "notes_on_the_results": {"notes": ["The conductivity would be 32% higher without four-phonon scattering, and 1% higher in the relaxation-time approximation.", "Our own correction for the longest sound waves, which phono3py's mesh samples poorly, gives 7% of the conductivity.", "The grains' walls are taken to scatter every phonon. The conductivity in grains includes 0.11 W/(m K) of tunnelling, which was calculated again with the walls' scattering added to the modes' widths. The values by axis within one grain include tunnelling.", "Tunnelling isn't calculated again for the mean values without four-phonon scattering and with one isotope of each element, but is held at 0.11 W/(m K).", "By the fitted force constants, the lowest optical mode at Γ is 46 cm⁻¹, moving the atoms mostly perpendicular to c, with 53% of its kinetic energy on Se, 31% on Cu and 16% on In; and the lowest mode of the waves that double the cell, at the zone-boundary point q = (0, 0, 1), is 20 cm⁻¹, moving the atoms mostly perpendicular to c, with 44% of its kinetic energy on Se, 33% on In and 23% on Cu. Under 40 cm⁻¹ the fit can be off by tens of cm⁻¹, and can hide a weak instability. A mode can be low because its atoms are heavy, so these shares needn't show which atom is held most loosely.", "At 300 K its phonons are strongly damped. Heat then also shifts their frequencies, which is left out, and can change the value by a third or more.", "A separate calculation of its harmonic spectrum, by frozen waves, found no imaginary mode at its own wavevectors.", "The remaining notes are on the crystal's structure and ground state.", "The crystal lies 92 meV per atom above another structure of this formula, a measured one (COD 1563481) in space group I-42d."]}, "run_times": {"this_property": ["Drawing of randomly displaced supercells: 1 s on 4 vCPUs (AMD EPYC).", "r²SCAN+rVV10 single point, 116 runs: from 9 s (32 atoms, 2×2×2 k-mesh) to 26 s (40 atoms, 18 k-points) on 16 vCPUs (AMD EPYC), summing to 27 min.", "r²SCAN+rVV10 single point, 28 runs (24 atoms): from 20 s (9 k-points) to 31 s (12 k-points) on 4 vCPUs (AMD EPYC), summing to 12 min.", "r²SCAN DFPT permittivity and Born charges with their ground state (8 atoms, 75 k-points, further k-points of its own for the field's response): 64 s on 4 vCPUs (AMD EPYC).", "phono3py and FourPhonon, phonon Boltzmann transport with three-phonon scattering and randomly sampled four-phonon processes, after a fit of force constants to given forces (8 atoms, 1,210 three-phonon q-points): 3.4 min on 16 vCPUs (AMD EPYC).", "Together these used 8.8 vCPU-hours."]}}